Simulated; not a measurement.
{"formula": "Hf2Ag", "space_group": "I4/mmm", "property": "electron–phonon coupling and superconductivity", "method": {"name": "Harmonic phonons and their coupling to the electrons by linear response in PBEsol, with spin–orbit coupling, and then the isotropic Eliashberg equations, with an assumed μ* of 0.13, the conventional value (arXiv:cond-mat/9604124), which we take at the phonons' root mean square energy", "program": "dft", "known_error": "In our tests on 11 heavy superconductors it gave 0.4 to 3.4 times the measured transition temperatures, and typically 0.8 times."}, "notes": ["The mesh of phonons stands for a supercell 12 Å wide. The electrons' smearing of 0.4 eV, with which the phonons were calculated, can hide a weak charge-density wave. For the sums over the Fermi surface, the phonons and their coupling were interpolated onto a much denser mesh.", "A transition temperature of zero means that none was found down to 0.1 K.", "It's in PBEsol since we don't run r²SCAN's linear response with spin–orbit coupling."], "caution": "Some of these results are doubtful; see the notes after them.", "structure": {"cell": {"a": 3.206, "c": 11.943}, "sites": [["Hf", "4e", 0, 0, 0.3353], ["Ag", "2a", 0, 0, 0]], "relaxed_in": "r²SCAN", "starting_structure": "a calculated one from the Materials Project"}, "values": {"electron_phonon_coupling_lambda": 0.22, "lambda_by_the_element_that_moves": {"Hf": 0.14, "Ag": 0.08}, "three_lowest_branches_share_of_lambda_percent": 59, "most_strongly_coupled_share_of_the_zone_that_gives_half_of_lambda_percent": 35, "superconducting_temperature_K": 0.0, "superconducting_temperature_at_other_mu_star_K": {"0.10": 0, "0.16": 0}, "superconducting_temperature_anisotropic_K": 0.0, "sommerfeld_coefficient_with_phonon_enhancement_mJ_per_K2_per_mol_of_formula_units": 3.6, "states_of_both_spins_at_fermi_level_per_eV_per_atom": 0.42, "plasma_energy_eV": 3.6, "root_mean_square_fermi_speed_1e6_m_per_s": 0.48, "coupling_weighted_logarithmic_mean_phonon_energy_meV": 9.8, "coupling_weighted_root_mean_square_phonon_energy_meV": 12, "lambda_times_mean_square_phonon_energy_meV2": 32, "phonon_energy_below_which_half_of_lambda_lies_meV": 11, "highest_phonon_energy_meV": 21}, "ground_state": {"method": "r²SCAN", "program": "dft", "energy_above_hull_meV_per_atom": 0, "magnetic_order": "none"}, "notes_on_the_results": {"notes": ["The values aren't for the structure given, but for the one to which it relaxes again in PBEsol without spin–orbit coupling, where its volume is 2.6% smaller.", "With an eighth of the points on the mesh for the Fermi surface, λ comes out within 1%. The full mesh's density of states is within 3% of the converged one. The phonons' own mesh wasn't refined. The phonons were calculated directly at none of the wavevectors that would double the primitive cell, so an instability there could be missed."]}, "run_times": {"this_property": ["PBEsol single point (3 atoms, 147 k-points): 4 s on 4 vCPUs (Intel Xeon Platinum 8488C).", "PBEsol relaxation (3 atoms, 576 k-points, 5 steps): 14 s on 4 vCPUs (Intel Xeon Platinum 8124M).", "PBEsol relaxation (3 atoms, 3,888 k-points, 5 steps): 11 s on 16 vCPUs (AMD EPYC).", "PBEsol+SOC DFPT electron–phonon coupling with its ground state, Boltzmann resistivity and Eliashberg equations (3 atoms, 675 k-points, 25-point q-mesh, 12,800-point fine k- and q-mesh): 40 min on 60 vCPUs (Intel Xeon).", "Together these used 40 vCPU-hours."]}}